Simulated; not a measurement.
{"formula": "Au3Ge2", "space_group": "Cmcm", "property": "Mössbauer parameters", "of": {"nucleus": "197Au"}, "method": {"name": "r²SCAN", "program": "dft", "known_error": "Those of linear gold(I) were 11 to 38% too small, and those of square-planar gold(III) up to 1.9 mm/s off, most of all where the measured one is near zero."}, "notes": ["Spin–orbit coupling is left out, which can move the gradients at and beside Au. In our tests it moved some heavy elements' by next to nothing, and Bi's in Bi₂Se₃ by over half."], "caution": "The crystal's structure or ground state is in some doubt; see the notes after the results.", "values": {"sites": {"Au1": {"isomer_shift_mm_per_s": null, "quadrupole_splitting_mm_per_s": 0.93, "Vzz_1e21_V_per_m2": 8.16, "asymmetry": 0.7, "Vzz_axis": "along a"}, "Au2": {"isomer_shift_mm_per_s": null, "quadrupole_splitting_mm_per_s": -1.22, "Vzz_1e21_V_per_m2": -10.6, "asymmetry": 0.72, "Vzz_axis": "towards a neighbouring Au"}}}, "structure": {"cell": {"a": 3.846, "b": 12.801, "c": 7.704}, "sites": [["Au", "4c", 0, 0.4633, 0.25], ["Au", "8f", 0, 0.3368, 0.5653], ["Ge", "4a", 0, 0, 0], ["Ge", "4c", 0, 0.259, 0.25]], "relaxed_in": "r²SCAN", "starting_structure": "a calculated one from the Alexandria database"}, "ground_state": {"method": "r²SCAN", "program": "dft", "energy_above_hull_meV_per_atom": 126, "magnetic_order": "none"}, "notes_on_the_results": {"notes": ["The parameters are for atoms at rest. Velocities are for the γ ray of 77.3 keV. The splitting has the sign of eQVzz, for the ground level's tabulated quadrupole moment Q of +547 mb (Stone, IAEA, INDC(NDS)-0833, 2021). A site's number counts its element's sites in the structure's order.", "At Au1 the isomer shift comes out as +2.13 mm/s.", "At Au2 the isomer shift comes out as +1.31 mm/s.", "By Löwdin's projections in the DFT code, Au1's d orbitals hold 9.60 electrons, and dxy + dx²−y² − (dxz + dyz)/2 − dz² is −0.02, with z along the axis of Vzz; Au2's d orbitals hold 9.62 electrons, and dxy + dx²−y² − (dxz + dyz)/2 − dz² is +0.04, with z along the axis of Vzz. These counts move charge from anions to cations, so they compare only between sites with like neighbours, and to about 0.03 electron. A positive imbalance makes Vzz more positive, but uneven p orbitals, which aren't counted, often outweigh it.", "The isomer shift is against a source in Pt, from the density at the nucleus by a straight line that is fitted to the measured shifts of 12 sites. It misses those by nearly a fifth of their range, so the shift isn't given as a value.", "The remaining notes are on the crystal's structure and ground state.", "Another structure of this formula, one from Alexandria in space group P-1, lies 9 meV per atom below the crystal."]}, "run_times": {"this_property": ["r²SCAN single point with electric field gradients (10 atoms, 2,058 k-points): 39 s on 16 vCPUs (Intel Xeon).", "r²SCAN single point with electric field gradients on a coarser k-mesh as a check (10 atoms, 1,120 k-points): 46 s on 4 vCPUs (Intel Xeon).", "r²SCAN single point (10 atoms, 540 k-points): 47 s on 4 vCPUs (Intel Xeon).", "Together these used 17 vCPU-minutes."]}}